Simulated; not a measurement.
{"formula": "K2U3Te4O18", "space_group": "P-1", "property": "band gap", "method": {"name": "HSE06, without phonons or spin–orbit coupling, but for the values that name the coupling", "program": "dft"}, "notes": ["The change that spin–orbit coupling makes to the gap is from HSE06 made self-consistent with it.", "Coordinates of k are in the reciprocal axes of the conventional cell.", "The remaining notes are on the crystal's structure and ground state.", "The measured crystal that matches it was made under high pressure, and may be only metastable at normal pressure."], "values": {"band_gap_eV": 3.63, "gap_type": "indirect", "valence_top_at": "zone-boundary point k = (0.5, 0, 0)", "conduction_bottom_at": "zone-boundary point k = (0, 0.5, 0)", "least_direct_gap_eV": 3.72, "least_direct_gap_at": "zone-boundary point k = (0.5, 0, 0)", "band_gap_with_spin_orbit_eV": 3.39, "least_direct_gap_with_spin_orbit_eV": 3.52}, "structure": {"cell": {"a": 6.879, "b": 7.032, "c": 9.505, "alpha": 73.39, "beta": 80.78, "gamma": 81.97}, "sites": [["K", "2i", 0.4296, 0.2122, 0.1344], ["U", "1a", 0, 0, 0], ["U", "2i", 0.1269, 0.5413, 0.8037], ["Te", "2i", 0.2021, 0.1206, 0.5982], ["Te", "2i", 0.3279, 0.6949, 0.3739], ["O", "2i", 0.0097, 0.3045, 0.0166], ["O", "2i", 0.1071, 0.399, 0.2738], ["O", "2i", 0.104, 0.8785, 0.4001], ["O", "2i", 0.1343, 0.2149, 0.769], ["O", "2i", 0.2171, 0.8605, 0.7174], ["O", "2i", 0.2494, 0.9332, 0.0543], ["O", "2i", 0.3031, 0.5329, 0.5694], ["O", "2i", 0.3662, 0.477, 0.8733], ["O", "2i", 0.4899, 0.887, 0.3797]], "relaxed_in": "r²SCAN", "starting_structure": "a measured one from the Crystallography Open Database"}, "ground_state": {"method": "r²SCAN", "program": "dft", "energy_above_hull_meV_per_atom": 0, "band_gap_eV": 2.22, "band_gap_with_spin_orbit_eV": 1.85, "magnetic_order": "none"}, "notes_on_the_results": {"notes": ["A uranyl group also absorbs light from about 2.5 eV (Skrodzki et al., 2018, Sci. Rep. 8, 11629), by an excitation within the group, which a band gap leaves out."]}, "run_times": {"this_property": ["HSE06 single point with band energies (27 atoms, 24 k-points, bands at 4 k-points): 3.1 min on 32 vCPUs (AMD EPYC).", "HSE06 single point with band energies (27 atoms, 12 k-points, bands at 2 k-points): 2.5 min on 16 vCPUs (AMD EPYC).", "HSE06+SOC single point with band energies (27 atoms, 12 k-points, bands at 2 k-points): 18 min on 32 vCPUs (AMD EPYC).", "Together these used 12 vCPU-hours."]}}